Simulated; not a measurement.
{"formula": "Ni12GaSn3", "space_group": "P4/mmm", "property": "relaxed structure and formation energy", "method": {"name": "r²SCAN", "program": "dft", "known_error": "On magnetic metals in our tests, it missed measured formation enthalpies by 0.08 eV per atom and volumes by 2% on average. Its competing phases and elements may have used any of our builds. Put on one zero, their energies agreed within 0.13 meV per atom in nine of ten, but about one magnetic run in fifty ended in another state."}, "notes": ["A learned potential took the relaxation's first steps, and DFT finished it. No distortion of lower symmetry was looked for, except any that an order of spins or orbitals brings, so the crystal may be unstable against one.", "The values with spin–orbit coupling rest on a further run, with no atom moved and the spins started along c. All the others leave it out.", "The hull is built from a list of measured and predicted phases of these elements, in the same method. Most of those were relaxed by a learned potential and then loosely by DFT, which in a few left the potential's cell as it was.", "In our tests the cohesive energies of 22 transition metals missed by 0.4 eV per atom on average, and a compound carries its elements' errors in proportion.", "The states at the Fermi level are averaged over about 0.1 eV.", "A label such as Ni1 counts that element's sites, in the structure's order.", "The formation energy is relative to ferromagnetic fcc Ni, α-Ga and grey Sn.", "Our list of phases has no other structure of this formula, so none was compared.", "r²SCAN puts grey tin, the reference for Sn, about 0.1 eV per atom too far below white tin, the metal (against the real difference in Mehl et al., arXiv:2010.07168). So a metal's formation energy can be about 0.1 eV too high for each Sn atom, as our fit to measured intermetallics also finds, with a wide scatter. That changes its energy above the hull only where elemental Sn is a competing phase."], "caution": "Some of these results are doubtful; see the notes after them.", "values": {"formation_energy_eV_per_atom": -0.162, "energy_above_hull_meV_per_atom": 8, "cohesive_energy_eV_per_atom": 4.44, "band_gap_eV": 0.0, "states_at_fermi_level_per_eV_per_atom": 0.51, "unenhanced_sommerfeld_coefficient_mJ_per_K2_per_mol_of_atoms": 1.21, "density_g_per_cm3": 9.63, "volume_Å3_per_atom": 12.18, "magnetic_order": "ferromagnetic", "kind_of_order_is_decided_in_this_method": false, "net_moment_μB_per_formula_unit": 1.41, "formation_energy_with_spin_orbit_eV_per_atom": -0.162, "band_gap_with_spin_orbit_eV": 0.0, "states_at_fermi_level_with_spin_orbit_per_eV_per_atom": 0.5, "dimensions_of_bonding": 3, "is_polar": false, "nearest_neighbours_Å": {"Ni–Ga": 2.48, "Ni–Ni": 2.48, "Ni–Sn": 2.59}, "neighbours": {"Ni1": "8 Ni at 2.48 Å and 4 Ga at 2.59 Å [cuboctahedron]", "Ni2, Ni3 and Ni5": "4 Sn at 2.59 to 2.61 Å and 8 Ni at 2.59 to 2.62 Å [cuboctahedron]", "Ni4": "8 Ni (2 at 2.48, 4 at 2.59 and 2 at 2.62 Å), 2 Ga at 2.48 Å and 2 Sn at 2.62 Å [cuboctahedron]", "Ga": "12 Ni (8 at 2.48 and 4 at 2.59 Å) [cuboctahedron]", "Sn1 and Sn2": "12 Ni at 2.59 to 2.62 Å [cuboctahedron]"}, "shortest_distances_of_other_pairs_Å": {"Ga–Sn": 3.55, "Ga–Ga": 3.66, "Sn–Sn": 3.66}, "lowest_mixture_of_other_formulas": [{"formula": "Ni3Sn2", "space_group": "Pnma", "share_of_atoms": 0.469, "formation_energy_eV_per_atom": -0.215, "structure_is_from": "the Materials Project"}, {"formula": "Ni", "share_of_atoms": 0.281}, {"formula": "Ni3Ga", "space_group": "Pm-3m", "share_of_atoms": 0.25, "formation_energy_eV_per_atom": -0.278, "structure_is_from": "the Materials Project"}], "energy_above_that_mixture_meV_per_atom": 8}, "structure": {"cell": {"a": 3.662, "c": 14.536}, "sites": [["Ni", "1a", 0, 0, 0], ["Ni", "1b", 0, 0, 0.5], ["Ni", "2g", 0, 0, 0.2447], ["Ni", "4i", 0, 0.5, 0.1155], ["Ni", "4i", 0, 0.5, 0.3721], ["Ga", "1c", 0.5, 0.5, 0], ["Sn", "1d", 0.5, 0.5, 0.5], ["Sn", "2h", 0.5, 0.5, 0.244]], "relaxed_in": "r²SCAN", "before_relaxation": {"source": "a calculated one from the Alexandria database", "space_group": "P4/mmm", "cell": {"a": 3.711, "c": 14.678}, "sites": [["Ni", "1a", 0, 0, 0], ["Ni", "1b", 0, 0, 0.5], ["Ni", "2g", 0, 0, 0.2449], ["Ni", "4i", 0, 0.5, 0.1157], ["Ni", "4i", 0, 0.5, 0.3721], ["Ga", "1c", 0.5, 0.5, 0], ["Sn", "1d", 0.5, 0.5, 0.5], ["Sn", "2h", 0.5, 0.5, 0.2435]]}}, "notes_on_the_results": {"notes": ["The relaxed crystal is itself among the listed phases, one from Alexandria.", "The magnetic order is undecided, since the lowest states are too close to rank with confidence. DFT often gives a metal weak moments that the real one lacks, so this one's may not be real."]}, "run_times": {"relaxation_and_ground_state": ["The learned potential PET-OMat, first guess at the structure, which DFT may not use (16 atoms): 7 s on 4 vCPUs (AMD EPYC).", "r²SCAN single point, 6 runs (16 atoms): from 15 s (256 k-points, light settings) to 60 s (256 k-points, spin-polarised, light settings) on 4 vCPUs (AMD EPYC), summing to 3.4 min.", "r²SCAN single point, 11 runs (spin-polarised): from 17 s (16 atoms, 256 k-points, light settings) to 2.1 min (32 atoms, 128 k-points, light settings) on 16 vCPUs (AMD EPYC), summing to 10 min.", "r²SCAN relaxation (16 atoms, 196 k-points, spin-polarised, 5 steps): 27 s on 16 vCPUs (AMD EPYC).", "r²SCAN single point, 2 runs (32 atoms, 128 k-points, spin-polarised, light settings): 3.6 to 9.9 min each on 16 vCPUs (AMD EPYC).", "r²SCAN single point with band energies (16 atoms, 1,296 k-points, bands at 130 k-points, spin-polarised): 67 s on 16 vCPUs (AMD EPYC).", "r²SCAN single point with density of states (16 atoms, 98 k-points, 784-point k-mesh for the density of states, spin-polarised): 16 s on 16 vCPUs (AMD EPYC).", "r²SCAN+SOC single point with density of states (16 atoms, 98 k-points, 784-point k-mesh for the density of states): 66 s on 16 vCPUs (AMD EPYC).", "Together these used 7.3 vCPU-hours."]}}